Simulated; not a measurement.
{"formula": "BiScO3", "space_group": "C2/c", "property": "core-level binding energy in X-ray photoemission", "of": {"line": "O 1s"}, "method": {"name": "HSE06 without the valence electrons' spin–orbit coupling, with a core electron taken out of one atom in a supercell of 60 atoms, and the valence electrons relaxed (ΔSCF)", "program": "dft", "known_error": "In our tests without moments, this calculation in HSE06 missed 25 measured lines of B to Ti by 0.45 eV on average, mostly on the low side."}, "notes": ["The hole leaves the supercell charged. The DFT code adds 0.42 eV for its periodic images, with the electrons' permittivity of 5.0 to 5.5 that it gives in r²SCAN.", "Counted from the valence band's top, an energy tells as much of that top as of the atom's charge, and a spectrum that is counted from the Fermi level would lie higher.", "The sites of O are numbered as the structure lists them, and a value without a site is the mean over its atoms.", "The energies are the calculation's own, with no measured line to set their scale. In the supercell, the DFT code's search for a lower state of the electrons was off. Satellites, vibrations and surfaces are left out.", "The remaining notes are on the crystal's structure and ground state.", "With spin–orbit coupling a gap in r²SCAN is usually too narrow, so it needn't be nearer the real one than the gap without."], "values": {"binding_energy_from_the_valence_band_top_eV": 526.48, "binding_energy_from_the_valence_band_top_by_site_eV": {"O1": 526.55, "O2": 526.36, "O3": 526.53}, "counted_from": "the valence band's top"}, "structure": {"cell": {"a": 9.889, "b": 5.834, "c": 10.063, "beta": 108.47}, "sites": [["Bi", "8f", 0.1354, 0.1826, 0.6337], ["Sc", "4c", 0.25, 0.25, 0], ["Sc", "4e", 0, 0.2479, 0.25], ["O", "8f", 0.0809, 0.182, 0.082], ["O", "8f", 0.1474, 0.0317, 0.8344], ["O", "8f", 0.1602, 0.4642, 0.3673]], "relaxed_in": "r²SCAN", "starting_structure": "a calculated one from the Materials Project"}, "ground_state": {"method": "r²SCAN", "program": "dft", "energy_above_hull_meV_per_atom": 25, "magnetic_order": "none"}, "notes_on_the_results": {"notes": ["The same calculation in plain r²SCAN gives a mean of 527.70 eV. Part of that difference is the core's own, and alike in all of the element's crystals.", "The energies include +0.05 eV, by which a finer search of the k-points moves their zero in the ground state's own functional.", "The remaining notes are on the crystal's structure and ground state.", "The crystal's relaxation began in space group Cc with 20 atoms in the primitive cell, and ended within 0.03 Å of the higher symmetry of space group C2/c.", "Without spin–orbit coupling, a wide gap in r²SCAN of an oxide of Bi is typically within about 10% of the measured edge of absorption."]}, "run_times": {"this_property": ["HSE06 single point (20 atoms, 15 k-points): 19 s on 16 vCPUs (AMD EPYC).", "r²SCAN DFPT permittivity and Born charges with their ground state (20 atoms, 32 k-points, 32-point k-mesh for the density and further k-points of its own for the field's response): 78 s on 16 vCPUs (Intel Xeon).", "pydefect, image-charge correction: 2 s on 4 vCPUs (AMD EPYC).", "HSE06 ΔSCF core-level binding energy from a ground state and a spin-polarised core-hole run, 3 runs (60 atoms, 5 k-points): 12 to 23 min each on 16 vCPUs (AMD EPYC), summing to 50 min.", "r²SCAN single point (20 atoms, 15 k-points): 10 s on 4 vCPUs (AMD EPYC).", "r²SCAN ΔSCF core-level binding energy from a ground state and a spin-polarised core-hole run, 3 runs (60 atoms, 5 k-points): 33 to 48 s each on 16 vCPUs (AMD EPYC), summing to 1.9 min.", "Together these used 14 vCPU-hours."]}}